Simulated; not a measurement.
{"formula": "MnCoP2", "space_group": "Pmn2_1", "property": "Bader charges", "method": {"name": "r²SCAN, with Bader's analysis of the density", "program": "our DFT code", "known_error": "In our tests on over 100 crystals, our DFT code's and VASP's mean charges of an element differed by 0.01 e in the median, and by about 0.3 e at most, in perchlorates, where our DFT code's match a calculation with all the electrons."}, "notes": ["A Bader charge is not an oxidation state: in a salt it's usually smaller, and in an alloy it also counts how the atoms share the space.", "Our own script averages the atoms' charges, and gives any maximum of the density on a bond between two like atoms of a non-metal or metalloid to those atoms.", "Electrons between the atoms, as in an electride, count as an atom's unless the density has a maximum there.", "The remaining notes are on the crystal's structure and ground state.", "r²SCAN puts the magnetic metals Cr, Fe and Co too low in energy beside many of their compounds, so one that has been made can seem unstable, most of all where that element is among its competing phases.", "r²SCAN can give a metal moments that are too large, or that the real one lacks, and can choose the wrong order."], "caution": "The crystal's structure or ground state is in some doubt; see the notes after the results.", "values": {"mean_charges_e": {"Mn": 0.69, "Co": 0.21, "P": -0.45}, "mean_basin_volumes_Å3": {"Mn": 9.1, "Co": 9.7, "P": 13.9}}, "structure": {"cell": {"a": 3.224, "b": 5.102, "c": 5.672}, "sites": [["Mn", "2a", 0, 0.2464, 0], ["Co", "2a", 0, 0.7515, 0.1024], ["P", "2a", 0, 0.0625, 0.3789], ["P", "2a", 0, 0.5532, 0.7255]], "relaxed_in": "r²SCAN", "starting_structure": "a calculated one from the Open Quantum Materials Database"}, "ground_state": {"method": "r²SCAN", "program": "our DFT code", "energy_above_hull_meV_per_atom": 69, "magnetic_order": "antiferromagnetic"}, "notes_on_the_results": {"notes": ["The remaining notes are on the crystal's structure and ground state.", "Another structure of this formula, one from the Materials Project in space group Pmc2_1, lies 13 meV per atom below the crystal."]}, "run_times": {"this_property": ["Our DFT code, r²SCAN single point with Bader charges (16 atoms, 512 k-points, spin-polarised): 2.3 min on 16 vCPUs (Intel Xeon)."]}}